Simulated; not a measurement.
{"formula": "CdCN2", "space_group": "R-3m", "property": "infrared spectrum", "method": {"name": "r²SCAN, from the harmonic vibrations at Γ and the Born charges", "program": "dft", "known_error": "In our tests of r²SCAN on 200 measured infrared and Raman lines of 41 crystals, half of the frequencies were within 1.6% and nine in ten within 7%, soft ones worst, but no intensity was compared with a measurement."}, "notes": ["By symmetry, the optical modes are A1g + Eg, seen in Raman spectra alone; and 2A2u + 2Eu, seen in infrared spectra alone.", "The lines are at their harmonic, transverse frequencies. Stability away from Γ wasn't calculated. Intensities are areas, averaged over directions and for a mole of the formula as it's written. A relative one has the largest as 100, and is null where symmetry forbids the line. Brackets give the direction of the field that is absorbed. Only the main shares of the kinetic energy are given.", "The remaining notes are on the crystal's structure and ground state.", "The gap in r²SCAN is typically 20 to 30% too narrow, by our tests."], "structure": {"cell": {"a": 3.547, "c": 14.548}, "sites": [["Cd", "3a", 0, 0, 0], ["C", "3b", 0, 0, 0.5], ["N", "6c", 0, 0, 0.4156]], "relaxed_in": "r²SCAN", "starting_structure": "a measured one from the Crystallography Open Database"}, "values": {"infrared_active_lines": 4, "strongest_line_cm-1": 2041, "its_intensity_km_per_mol": 4649, "total_intensity_km_per_mol": 5564, "highest_polar_longitudinal_frequency_cm-1": 2218, "lines": [{"frequency_cm-1": 194, "symmetry": "Eu (⊥ c)", "relative_intensity": 8, "raman_active": false, "kinetic_energy": "N 46%, C 27%, Cd 26%", "motion": "shifts CN₂ groups"}, {"frequency_cm-1": 211, "symmetry": "A2u (∥ c)", "relative_intensity": 10, "raman_active": false, "kinetic_energy": "N 55%, Cd 26%, C 19%", "motion": "shifts CN₂ groups"}, {"frequency_cm-1": 214, "symmetry": "Eg", "relative_intensity": null, "raman_active": true, "kinetic_energy": "N 100%", "motion": "turns CN₂ groups"}, {"frequency_cm-1": 654, "symmetry": "Eu (⊥ c)", "relative_intensity": 2, "raman_active": false, "kinetic_energy": "C 65%, N 35%", "motion": "bends CN₂ groups"}, {"frequency_cm-1": 1316, "symmetry": "A1g", "relative_intensity": null, "raman_active": true, "kinetic_energy": "N 100%", "motion": "stretches C–N symmetrically"}, {"frequency_cm-1": 2041, "symmetry": "A2u (∥ c)", "relative_intensity": 100, "raman_active": false, "kinetic_energy": "C 73%, N 26%", "motion": "stretches C–N antisymmetrically"}]}, "ground_state": {"method": "r²SCAN", "program": "dft", "energy_above_hull_meV_per_atom": 0, "magnetic_order": "none"}, "notes_on_the_results": {"notes": ["The Born charges, as means over directions and each element's atoms, are 2.71 for Cd, 1.65 for C and −2.18 for N."]}, "run_times": {"this_property": ["r²SCAN DFPT Γ-point phonons, permittivity and Born charges with their ground state (4 atoms, 320 k-points): 54 s on 4 vCPUs (AMD EPYC)."]}}